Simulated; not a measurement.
{"material": "PdIn on SiGe(110)", "family": "metallic compounds on silicon and germanium", "design": {"semiconductor": "SiGe", "face": "(110)", "contact": "PdIn"}, "name": "PdIn on SiGe(110)", "semiconductor": "SiGe", "semiconductor_face": "(110)", "contact": "PdIn", "contact_structure": "CsCl type", "contact_space_group": "Pm-3m", "spin": "none, so any magnetic order is left out", "terminating_element": null, "segregated_element": null, "method": "Periodic cells of alternating semiconductor and contact, each with two interfaces and its own orientation of the contact, which takes the strain. The learned potential PET-MAD chose each cell's endings and arrangement. Our DFT code then relaxed all but the semiconductor's middle in r²SCAN (PAW, 480 eV). A barrier joins r²SCAN's Fermi level to the bulk's HSE06 band edges through the electrostatic potential in that middle, with spin–orbit coupling in the valence edge. It and the interface energy are means of the cell's two interfaces. The interface energy is against the bulk semiconductor and the strained contact, whose strain energy is the learned potential's, at the chemical potentials given, which are in the middle of any range that is left free, and against the pure element for any added atoms. That with no reservoir has each cell at the potentials that favour it least, of those that the two crystals allow. A relaxation has settled once its forces are under 0.12 eV/Å and the next step promises under 0.03 eV, or once they are under 0.35 eV/Å and two steps have gained under 0.03 eV.", "check_against_measurements": {"summary": "This method failed its comparison with measurements on such contacts. Against published barriers of 12 compound contacts on Si and Ge, half of them sputtered nitrides and most with one reading, it was 0.30 eV off (root mean square). The difference between two contacts was 0.36 eV off, which is worse than the 0.26 eV of predicting none, and had the right sign in only 7 of 18 pairs that differ by 0.2 eV or more. Three of the nitrides, including the worst miss, had an amorphous layer at the interface, which the calculation lacks, but it fails without them too. SiGe and interface energies are unchecked. So these values are this method's, and aren't known to be a real contact's.", "properties": {}}, "notes": ["every interface is clean and at 0 K; the search lets the outer 3 to 4 Å of each crystal mix, which for a reactive metal can take up most or all of the contact, as that may be only 11 Å thick", "the search is short and can miss the lowest arrangement, and the barriers have no image lowering or band bending", "the k-mesh is shifted to leave out the zone's centre, so states at a band's very edge aren't sampled; a negative barrier means that the Fermi level lies in the band, and its size is rough", "VASP supplied the band edges' small steps from the k-mesh to the true extrema, and the spin–orbit shift", "SiGe is an ordered crystal, which stands for the alloy with equal parts"], "electron_barrier_eV": 0.68, "hole_barrier_eV": 0.35, "hse06_band_gap_eV": 1.03, "interface_energy_J_per_m2": 0.54, "interface_energy_with_no_reservoir_J_per_m2": 1.13, "values_are": "means over the cells", "cells_without_a_result": 0, "barrier_standard_error_eV": 0.1, "barrier_standard_error_is": "from the 0.14 eV by which such a contact's cells usually scatter", "chemical_potentials_against_the_elements_eV": {"Si": 0.01, "Ge": 0.01, "Pd": -0.57, "In": -0.57}, "cells": [{"contact_face": "(100)", "contact_strains_percent": [3.9, -2.0], "area_angstrom2": 65.2, "formula": "Ge39In24Pd33Si39", "electron_barrier_eV": 0.68, "hole_barrier_eV": 0.36, "interface_energy_J_per_m2": 0.44, "k_mesh": [4, 4, 1], "largest_force_eV_per_angstrom": 0.071, "relaxation_settled": true, "thickest_mixed_layer_angstrom": 0.9, "contact_atoms": 57, "contact_atoms_over_3.6_angstrom_from_the_semiconductors": 33, "structure_from_the_learned_potential": {"lattice_angstrom": [[3.921, 5.545, 0.0], [-7.841, 5.545, 0.0], [-1.741, -2.043, 40.196]], "species": ["Pd", "Pd", "Pd", "Pd", "Pd", "Pd", "In", "In", "In", "In", "In", "In", "Pd", "Pd", "Pd", "Pd", "Pd", "Pd", "Si", "Pd", "Ge", "Si", "Si", "Pd", "Si", "Ge", "Ge", "Ge", "Si", "Ge", "Si", "Ge", "Si", "Si", "Si", "Ge", "Ge", "Ge", "Si", "Si", "Si", "Ge", "Ge", "Ge", "Si", "Si", "Si", "Ge", "Ge", "Ge", "Si", "Si", "Si", "Ge", "Ge", "Ge", "Si", "Si", "Si", "Ge", "Ge", "Ge", "Si", "Si", "Si", "Ge", "Ge", "Ge", "Si", "Si", "Si", "Ge", "Ge", "Ge", "Si", "Si", "Si", "Ge", "Ge", "Ge", "Ge", "Ge", "Si", "Si", "Ge", "Si", "Si", "Si", "Ge", "Si", "Ge", "Ge", "Ge", "Si", "Ge", "Ge", "Si", "Si", "Pd", "Pd", "Pd", "Pd", "Pd", "Pd", "Pd", "In", "In", "In", "In", "In", "In", "Pd", "Pd", "Pd", "Pd", "Pd", "Pd", "In", "In", "In", "In", "In", "In", "Pd", "Pd", "Pd", "Pd", "Pd", "Pd", "In", "In", "In", "In", "In", "In"], "cartesian_positions_angstrom": [[-2.172, 9.644, -17.003], [0.463, 7.864, -16.946], [1.05, 3.04, -16.868], [-4.215, 6.763, -16.904], [-1.639, 4.81, -16.884], [3.176, 5.998, -16.804], [0.745, 5.493, -15.55], [-1.886, 7.234, -15.456], [-4.318, 9.083, -15.28], [-3.917, 4.432, -15.24], [-6.365, 6.487, -15.082], [-1.241, 2.673, -15.051], [3.048, 5.739, -13.771], [1.259, 3.543, -13.731], [-1.383, 5.073, -13.64], [-3.838, 6.65, -13.538], [-0.547, 7.875, -13.249], [-5.906, 4.707, -13.035], [0.863, 6.011, -12.794], [-1.973, 2.553, -12.158], [-3.54, 4.497, -12.092], [-2.542, 8.054, -12.047], [-5.081, 8.014, -12.022], [0.636, 1.567, -11.9], [-4.03, 10.092, -11.823], [-0.122, 4.024, -11.597], [-2.014, 6.958, -9.888], [-2.024, 1.51, -9.896], [-3.876, 5.457, -9.845], [-5.753, 6.927, -9.802], [-0.014, 5.592, -9.778], [3.874, 5.614, -9.718], [-1.955, 8.296, -7.887], [-5.868, 8.338, -7.873], [-1.966, 2.779, -7.861], [-3.916, 4.138, -7.848], [-0.008, 4.17, -7.838], [-3.899, 9.679, -7.776], [-3.925, 5.544, -5.894], [-7.833, 5.556, -5.862], [0.003, 5.543, -5.877], [-1.957, 6.929, -5.898], [-5.875, 6.946, -5.897], [1.963, 6.934, -5.893], [-1.96, 8.317, -3.921], [-5.881, 8.317, -3.921], [-1.96, 2.772, -3.921], [-3.921, 4.158, -3.921], [-3.921, 9.703, -3.921], [0.0, 4.158, -3.921], [-3.921, 5.545, -1.96], [0.0, 0.0, -1.96], [0.0, 5.545, -1.96], [-1.96, 6.931, -1.96], [-5.881, 6.931, -1.96], [1.96, 6.931, -1.96], [-1.96, 8.317, 0.0], [-5.881, 8.317, 0.0], [-1.96, 2.772, 0.0], [-3.921, 4.158, 0.0], [-3.921, 9.703, 0.0], [0.0, 4.158, 0.0], [-3.921, 5.545, 1.96], [-7.841, 5.545, 1.96], [0.0, 5.545, 1.96], [-1.96, 6.931, 1.96], [-5.881, 6.931, 1.96], [1.96, 6.931, 1.96], [-1.96, 8.317, 3.921], [1.96, 2.772, 3.921], [-1.96, 2.772, 3.921], [-3.921, 4.158, 3.921], [-3.921, 9.703, 3.921], [0.0, 4.158, 3.921], [-3.907, 5.568, 5.887], [-7.863, 5.519, 5.892], [-0.003, 5.549, 5.863], [-1.942, 6.958, 5.902], [-5.901, 6.913, 5.902], [1.956, 6.927, 5.872], [-3.969, 9.617, 7.824], [-0.014, 4.146, 7.801], [-1.923, 8.387, 7.854], [-1.964, 2.773, 7.825], [-3.872, 4.206, 7.868], [-5.944, 8.262, 7.901], [-0.036, 5.571, 9.716], [-4.001, 10.955, 9.774], [1.974, 6.897, 9.741], [-3.845, 5.692, 9.776], [-1.882, 7.094, 9.84], [-5.964, 6.81, 9.84], [-0.342, 4.324, 11.74], [-1.654, 2.419, 11.894], [-4.435, 10.084, 12.032], [-3.858, 5.346, 12.139], [-1.454, 7.789, 12.207], [-5.968, 6.959, 12.272], [0.916, 6.205, 12.585], [-3.768, 7.793, 13.086], [-6.06, 4.525, 13.105], [1.482, 3.529, 13.332], [-3.445, 3.253, 13.365], [-0.261, 1.103, 13.424], [-1.729, 5.706, 13.454], [-0.987, 3.396, 15.041], [-4.224, 9.85, 15.177], [0.958, 6.162, 15.182], [-1.686, 8.017, 15.201], [-3.707, 5.272, 15.297], [-6.123, 7.08, 15.299], [-0.688, 1.08, 16.723], [-1.304, 5.688, 16.75], [-3.273, 2.898, 16.754], [1.309, 3.904, 16.76], [-5.942, 4.726, 16.895], [-3.887, 7.612, 16.919], [-1.614, 7.993, 18.471], [0.971, 6.166, 18.435], [-4.288, 9.893, 18.475], [-3.591, 5.223, 18.438], [-0.988, 3.389, 18.356], [-6.24, 7.106, 18.432], [-1.315, 5.65, 20.054], [1.254, 3.831, 20.05], [-3.974, 7.513, 20.04], [-3.222, 2.936, 20.049], [-0.65, 1.145, 20.054], [-5.87, 4.842, 20.046], [-1.649, 8.035, 21.599], [0.99, 6.136, 21.667], [-4.261, 9.875, 21.639], [-3.606, 5.216, 21.672], [-0.988, 3.392, 21.677], [-6.242, 7.112, 21.724]]}, "structure_relaxed_in_r2scan": {"lattice_angstrom": [[3.921, 5.545, 0.0], [-7.841, 5.545, 0.0], [-1.74, -2.033, 40.089]], "species": ["Pd", "Pd", "Pd", "Pd", "Pd", "Pd", "In", "In", "In", "In", "In", "In", "Pd", "Pd", "Pd", "Pd", "Pd", "Pd", "Si", "Pd", "Ge", "Si", "Si", "Pd", "Si", "Ge", "Ge", "Ge", "Si", "Ge", "Si", "Ge", "Si", "Si", "Si", "Ge", "Ge", "Ge", "Si", "Si", "Si", "Ge", "Ge", "Ge", "Si", "Si", "Si", "Ge", "Ge", "Ge", "Si", "Si", "Si", "Ge", "Ge", "Ge", "Si", "Si", "Si", "Ge", "Ge", "Ge", "Si", "Si", "Si", "Ge", "Ge", "Ge", "Si", "Si", "Si", "Ge", "Ge", "Ge", "Si", "Si", "Si", "Ge", "Ge", "Ge", "Ge", "Ge", "Si", "Si", "Ge", "Si", "Si", "Si", "Ge", "Si", "Ge", "Ge", "Ge", "Si", "Ge", "Ge", "Si", "Si", "Pd", "Pd", "Pd", "Pd", "Pd", "Pd", "Pd", "In", "In", "In", "In", "In", "In", "Pd", "Pd", "Pd", "Pd", "Pd", "Pd", "In", "In", "In", "In", "In", "In", "Pd", "Pd", "Pd", "Pd", "Pd", "Pd", "In", "In", "In", "In", "In", "In"], "cartesian_positions_angstrom": [[-2.216, 9.596, -16.931], [0.42, 7.858, -16.917], [1.039, 3.028, -16.812], [-4.176, 6.798, -16.887], [-1.63, 4.827, -16.845], [3.192, 5.959, -16.788], [0.764, 5.497, -15.57], [-1.877, 7.223, -15.434], [-4.377, 9.054, -15.268], [-3.916, 4.433, -15.231], [-6.37, 6.461, -15.084], [-1.254, 2.66, -15.086], [3.044, 5.728, -13.762], [1.164, 3.551, -13.722], [-1.388, 5.049, -13.641], [-3.858, 6.63, -13.568], [-0.502, 7.881, -13.26], [-5.912, 4.691, -13.016], [0.853, 6.013, -12.796], [-1.946, 2.523, -12.124], [-3.513, 4.484, -12.094], [-2.526, 8.009, -12.095], [-5.07, 8.056, -12.068], [0.663, 1.558, -11.892], [-4.014, 10.115, -11.807], [-0.15, 4.048, -11.572], [-2.021, 6.97, -9.902], [-2.024, 1.512, -9.845], [-3.876, 5.455, -9.854], [-5.75, 6.937, -9.802], [-0.014, 5.614, -9.756], [3.88, 5.635, -9.682], [-1.954, 8.299, -7.881], [-5.872, 8.341, -7.864], [-1.96, 2.801, -7.839], [-3.919, 4.148, -7.847], [-0.001, 4.18, -7.824], [-3.899, 9.674, -7.763], [-3.928, 5.548, -5.893], [-7.828, 5.556, -5.86], [0.008, 5.551, -5.866], [-1.958, 6.929, -5.897], [-5.876, 6.95, -5.896], [1.971, 6.934, -5.89], [-1.96, 8.317, -3.921], [-5.881, 8.317, -3.921], [-1.96, 2.772, -3.921], [-3.921, 4.158, -3.921], [-3.921, 9.703, -3.921], [0.0, 4.158, -3.921], [-3.921, 5.545, -1.96], [0.0, 0.0, -1.96], [0.0, 5.545, -1.96], [-1.96, 6.931, -1.96], [-5.881, 6.931, -1.96], [1.96, 6.931, -1.96], [-1.96, 8.317, 0.0], [-5.881, 8.317, 0.0], [-1.96, 2.772, 0.0], [-3.921, 4.158, 0.0], [-3.921, 9.703, 0.0], [0.0, 4.158, 0.0], [-3.921, 5.545, 1.96], [-7.841, 5.545, 1.96], [0.0, 5.545, 1.96], [-1.96, 6.931, 1.96], [-5.881, 6.931, 1.96], [1.96, 6.931, 1.96], [-1.96, 8.317, 3.921], [1.96, 2.772, 3.921], [-1.96, 2.772, 3.921], [-3.921, 4.158, 3.921], [-3.921, 9.703, 3.921], [0.0, 4.158, 3.921], [-3.906, 5.567, 5.893], [-7.86, 5.514, 5.894], [0.001, 5.546, 5.86], [-1.94, 6.957, 5.901], [-5.9, 6.911, 5.904], [1.96, 6.923, 5.864], [-3.961, 9.612, 7.823], [-0.002, 4.144, 7.791], [-1.912, 8.386, 7.849], [-1.957, 2.776, 7.803], [-3.865, 4.209, 7.871], [-5.935, 8.256, 7.896], [-0.023, 5.563, 9.695], [-4.009, 10.94, 9.78], [1.976, 6.903, 9.717], [-3.83, 5.697, 9.781], [-1.86, 7.1, 9.847], [-5.968, 6.795, 9.846], [-0.363, 4.349, 11.76], [-1.658, 2.414, 11.883], [-4.403, 10.07, 12.065], [-3.854, 5.359, 12.161], [-1.491, 7.834, 12.218], [-5.943, 6.971, 12.274], [0.976, 6.167, 12.666], [-3.768, 7.803, 13.161], [-6.038, 4.555, 13.196], [1.497, 3.52, 13.361], [-3.462, 3.234, 13.358], [-0.239, 1.115, 13.42], [-1.716, 5.746, 13.479], [-0.984, 3.404, 15.001], [-4.273, 9.888, 15.19], [0.961, 6.164, 15.264], [-1.641, 7.998, 15.219], [-3.705, 5.258, 15.283], [-6.105, 7.072, 15.279], [-0.637, 1.168, 16.722], [-1.351, 5.633, 16.756], [-3.225, 2.936, 16.758], [1.253, 3.837, 16.744], [-5.961, 4.732, 16.814], [-3.872, 7.611, 16.834], [-1.636, 8.02, 18.428], [0.975, 6.151, 18.38], [-4.273, 9.872, 18.432], [-3.609, 5.231, 18.422], [-0.979, 3.396, 18.385], [-6.228, 7.108, 18.422], [-1.283, 5.724, 19.984], [1.315, 3.892, 20.035], [-3.978, 7.509, 20.033], [-3.277, 2.876, 19.964], [-0.69, 1.083, 19.984], [-5.877, 4.857, 20.043], [-1.665, 8.042, 21.551], [0.981, 6.147, 21.62], [-4.24, 9.87, 21.591], [-3.582, 5.199, 21.583], [-0.998, 3.393, 21.567], [-6.27, 7.128, 21.64]]}}, {"contact_face": "(110)", "contact_strains_percent": [-2.0, -2.0], "area_angstrom2": 43.5, "formula": "Ge24In15Pd20Si25", "electron_barrier_eV": 0.69, "hole_barrier_eV": 0.35, "interface_energy_J_per_m2": 0.63, "k_mesh": [6, 4, 1], "largest_force_eV_per_angstrom": 0.042, "relaxation_settled": true, "thickest_mixed_layer_angstrom": 0.5, "contact_atoms": 35, "contact_atoms_over_3.6_angstrom_from_the_semiconductors": 20, "structure_from_the_learned_potential": {"lattice_angstrom": [[0.0, 5.545, 0.0], [-7.841, 0.0, 0.0], [1.859, 1.045, 37.712]], "species": ["Pd", "In", "In", "In", "Pd", "Pd", "In", "Pd", "Pd", "Pd", "In", "Pd", "Si", "Ge", "Si", "Pd", "Ge", "Si", "Si", "Ge", "Si", "Ge", "Ge", "Si", "Si", "Si", "Ge", "Ge", "Si", "Si", "Ge", "Ge", "Si", "Si", "Ge", "Ge", "Si", "Si", "Ge", "Ge", "Si", "Si", "Ge", "Ge", "Si", "Si", "Ge", "Ge", "Si", "Si", "Ge", "Ge", "Ge", "Si", "Si", "Ge", "Si", "Ge", "Ge", "Si", "Ge", "Pd", "In", "Si", "Pd", "Pd", "Pd", "Pd", "In", "Pd", "In", "In", "Pd", "Pd", "Pd", "In", "In", "In", "Pd", "Pd", "Pd", "In", "In", "In"], "cartesian_positions_angstrom": [[-4.808, 3.052, -16.443], [-4.806, 0.21, -16.153], [-7.43, 4.033, -16.16], [-2.25, 2.265, -15.968], [-2.182, 5.042, -16.211], [-7.522, 1.249, -16.097], [-5.937, 2.264, -14.089], [-3.386, 3.716, -13.838], [-6.238, 5.091, -13.718], [-3.603, 0.926, -13.646], [-1.001, 0.277, -13.712], [-0.561, 3.148, -13.36], [-2.387, 2.328, -12.113], [-4.43, 4.966, -11.924], [-6.997, 3.958, -11.648], [-4.958, 2.578, -11.643], [-1.915, 1.332, -9.934], [-7.738, 5.457, -9.912], [-3.964, 0.111, -9.7], [-5.932, 1.478, -9.691], [-1.918, 2.742, -7.94], [-0.004, 4.2, -7.851], [-3.903, 4.108, -7.861], [-5.909, 2.81, -7.754], [-3.898, -0.02, -5.903], [-0.019, 0.011, -5.877], [-5.874, 1.362, -5.855], [-1.96, 1.409, -5.911], [-1.96, 2.772, -3.921], [-5.881, 2.772, -3.921], [-3.921, 4.158, -3.921], [0.0, 4.158, -3.921], [0.0, 0.0, -1.96], [-3.921, 0.0, -1.96], [-1.96, 1.386, -1.96], [-5.881, 1.386, -1.96], [-5.881, 2.772, 0.0], [-1.96, 2.772, 0.0], [0.0, 4.158, 0.0], [-3.921, 4.158, 0.0], [-3.921, 0.0, 1.96], [0.0, 0.0, 1.96], [-5.881, 1.386, 1.96], [-1.96, 1.386, 1.96], [-1.96, 2.772, 3.921], [-5.881, 2.772, 3.921], [-3.921, 4.158, 3.921], [0.0, 4.158, 3.921], [-0.008, -0.026, 5.918], [-3.92, 0.02, 5.851], [-1.942, 1.394, 5.899], [-5.905, 1.376, 5.882], [-3.943, 4.091, 7.725], [-1.935, 2.801, 7.865], [-5.916, 2.764, 7.844], [-7.834, 4.192, 7.945], [-3.96, 5.531, 9.579], [-2.031, 1.359, 9.771], [-5.807, 1.487, 9.869], [-7.767, 5.596, 9.937], [-3.729, 4.411, 11.663], [-6.168, 5.223, 11.862], [-0.187, 3.287, 12.072], [-2.864, 2.16, 12.038], [-1.069, 0.488, 12.059], [-5.41, 2.471, 12.112], [-3.868, 0.486, 13.494], [-1.616, 2.17, 14.316], [-6.684, 1.066, 14.216], [-6.864, 3.83, 14.573], [-4.227, 3.236, 14.534], [-1.622, 4.895, 14.508], [-2.94, 3.977, 16.904], [-0.216, 0.395, 16.611], [-5.535, 2.131, 16.821], [-2.909, 1.223, 16.718], [-0.316, 3.099, 16.859], [-5.551, 4.924, 16.83], [-1.618, 2.303, 19.247], [-6.864, 4.027, 19.31], [-4.219, 0.302, 19.084], [-1.561, 5.074, 19.088], [-6.862, 1.28, 19.175], [-4.286, 3.053, 19.171]]}, "structure_relaxed_in_r2scan": {"lattice_angstrom": [[0.0, 5.545, 0.0], [-7.841, 0.0, 0.0], [1.912, 0.987, 37.763]], "species": ["Pd", "In", "In", "In", "Pd", "Pd", "In", "Pd", "Pd", "Pd", "In", "Pd", "Si", "Ge", "Si", "Pd", "Ge", "Si", "Si", "Ge", "Si", "Ge", "Ge", "Si", "Si", "Si", "Ge", "Ge", "Si", "Si", "Ge", "Ge", "Si", "Si", "Ge", "Ge", "Si", "Si", "Ge", "Ge", "Si", "Si", "Ge", "Ge", "Si", "Si", "Ge", "Ge", "Si", "Si", "Ge", "Ge", "Ge", "Si", "Si", "Ge", "Si", "Ge", "Ge", "Si", "Ge", "Pd", "In", "Si", "Pd", "Pd", "Pd", "Pd", "In", "Pd", "In", "In", "Pd", "Pd", "Pd", "In", "In", "In", "Pd", "Pd", "Pd", "In", "In", "In"], "cartesian_positions_angstrom": [[-4.809, 3.034, -16.466], [-4.766, 0.205, -16.164], [-7.45, 4.0, -16.146], [-2.23, 2.258, -15.956], [-2.151, 5.039, -16.249], [-7.436, 1.193, -16.211], [-5.96, 2.25, -14.11], [-3.377, 3.72, -13.828], [-6.214, 5.082, -13.742], [-3.597, 0.93, -13.671], [-0.981, 0.293, -13.705], [-0.563, 3.167, -13.365], [-2.397, 2.315, -12.13], [-4.401, 4.953, -11.91], [-6.991, 4.01, -11.653], [-5.024, 2.531, -11.654], [-1.932, 1.356, -9.931], [-7.752, 5.465, -9.898], [-3.966, 0.108, -9.679], [-5.941, 1.471, -9.67], [-1.916, 2.743, -7.921], [-0.016, 4.215, -7.838], [-3.904, 4.107, -7.855], [-5.92, 2.82, -7.75], [-3.901, -0.016, -5.9], [-0.021, 0.016, -5.866], [-5.879, 1.366, -5.856], [-1.963, 1.406, -5.904], [-1.96, 2.772, -3.921], [-5.881, 2.772, -3.921], [-3.921, 4.158, -3.921], [0.0, 4.158, -3.921], [0.0, 0.0, -1.96], [-3.921, 0.0, -1.96], [-1.96, 1.386, -1.96], [-5.881, 1.386, -1.96], [-5.881, 2.772, 0.0], [-1.96, 2.772, 0.0], [0.0, 4.158, 0.0], [-3.921, 4.158, 0.0], [-3.921, 0.0, 1.96], [0.0, 0.0, 1.96], [-5.881, 1.386, 1.96], [-1.96, 1.386, 1.96], [-1.96, 2.772, 3.921], [-5.881, 2.772, 3.921], [-3.921, 4.158, 3.921], [0.0, 4.158, 3.921], [-0.014, -0.024, 5.911], [-3.926, 0.019, 5.852], [-1.95, 1.391, 5.9], [-5.914, 1.371, 5.88], [-3.962, 4.092, 7.729], [-1.954, 2.802, 7.858], [-5.927, 2.756, 7.833], [-7.851, 4.186, 7.936], [-3.989, 5.53, 9.578], [-2.057, 1.332, 9.747], [-5.858, 1.487, 9.868], [-7.789, 5.585, 9.917], [-3.714, 4.4, 11.648], [-6.171, 5.249, 11.89], [-0.201, 3.321, 12.028], [-2.814, 2.199, 11.981], [-1.067, 0.496, 12.054], [-5.432, 2.481, 12.111], [-3.82, 0.512, 13.459], [-1.586, 2.182, 14.338], [-6.654, 1.078, 14.231], [-6.826, 3.845, 14.557], [-4.206, 3.25, 14.493], [-1.584, 4.916, 14.488], [-2.942, 4.008, 16.85], [-0.238, 0.429, 16.669], [-5.539, 2.169, 16.784], [-2.922, 1.233, 16.729], [-0.316, 3.131, 16.823], [-5.543, 4.951, 16.846], [-1.582, 2.269, 19.194], [-6.863, 4.026, 19.319], [-4.237, 0.284, 19.196], [-1.554, 5.049, 19.104], [-6.84, 1.271, 19.176], [-4.252, 3.053, 19.144]]}}], "notes_on_the_results": {"notes": ["the search could add or remove atoms at the chemical potentials given, as if from a reservoir, and the interface energy includes what that gained; had the two crystals been their only source, with pure elements left over, the same cells would give 1.13 J/m², or less if those elements reacted in turn"]}, "run_times": ["structure search with the learned potential PET-MAD, 4 runs (84 to 180 atoms): 407 to 939 s each on 16 vCPUs (AMD EPYC).", "r²SCAN relaxation in our DFT code, 2 runs (84 to 135 atoms): 58 to 124 s each on 16 vCPUs (AMD EPYC).", "r²SCAN single point in our DFT code (135 atoms): 1,308 s on 16 vCPUs (Intel Xeon).", "r²SCAN single point in our DFT code (84 atoms): 106 s on 16 vCPUs (AMD EPYC)."]}